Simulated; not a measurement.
{"formula": "FeNiPd", "space_group": "I4mm", "property": "Bader charges", "method": {"name": "r²SCAN, with Bader's analysis of the density", "program": "our DFT code", "known_error": "In our tests on over 100 crystals, our DFT code's and VASP's mean charges of an element differed by 0.01 e in the median, and by about 0.3 e at most, in perchlorates, where our DFT code's match a calculation with all the electrons."}, "notes": ["A Bader charge is not an oxidation state: in a salt it's usually smaller, and in an alloy it also counts how the atoms share the space.", "Our own script averages the atoms' charges, and gives any maximum of the density on a bond between two like atoms of a non-metal or metalloid to those atoms.", "Electrons between the atoms, as in an electride, count as an atom's unless the density has a maximum there.", "The remaining notes are on the crystal's structure and ground state.", "r²SCAN puts the magnetic metals Cr, Fe and Co too low in energy beside many of their compounds, so one that has been made can seem unstable, most of all where that element is among its competing phases.", "r²SCAN can give a metal moments that are too large, or that the real one lacks, and can choose the wrong order."], "values": {"mean_charges_e": {"Fe": 0.51, "Ni": -0.1, "Pd": -0.4}, "mean_basin_volumes_Å3": {"Fe": 10.8, "Ni": 11.7, "Pd": 15.3}}, "structure": {"cell": {"a": 2.657, "c": 10.713}, "sites": [["Fe", "2a", 0, 0, 0], ["Ni", "2a", 0, 0, 0.3495], ["Pd", "2a", 0, 0, 0.6755]], "relaxed_in": "r²SCAN", "starting_structure": "a calculated one from the Alexandria database"}, "ground_state": {"method": "r²SCAN", "program": "our DFT code", "energy_above_hull_meV_per_atom": 70, "magnetic_order": "ferromagnetic"}, "run_times": {"this_property": ["Our DFT code, r²SCAN single point with Bader charges (3 atoms, 6,561 k-points, spin-polarised): 2.0 min on 4 vCPUs (Intel Xeon)."]}}